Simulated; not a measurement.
{"material": "amorphous SiO₂/largely crystalline HfO₂ with an oxide layer of 75% Dy and 25% Nb", "family": "dipole layers between amorphous silica and largely crystalline hafnia", "design": {"dopant": "Dy", "codopant": "Nb", "share": 25}, "added_cations_1e14_per_cm2": {"Dy": 5.44, "Nb": 1.81}, "method": "Learned potentials made this structure. NEP89 quenched the two films, and PET-MAD relaxed them, and then, with every mass set to 25 u, melted the middle of the stack at 5000 K, held it at 3200 K for 4.5 ps, cooled it to 1400 K in 9 ps and then to 100 K, and relaxed it. r²SCAN in our DFT code at 500 eV (PAW, Γ point, dipole correction) then relaxed it for up to 12 steps, towards 0.12 eV/Å. Atoms tagged 0 stayed where the potentials put them, and those tagged 2 moved as one body. The undoped stacks' and crystalline oxides' values were calculated beforehand in our DFT code, with the same PAW files. A threshold shift is the vacuum step of a blank, which is the same stack with a layer of HfO₂, less this stack's. The learned potential is poor for open 4f shells, so it melted Y in place of Dy, and only the DFT relaxation tells the two apart. There Dy is trivalent, with its 4f electrons held in the core, so their levels are left out of the gap.", "check_against_measurements": "This method missed its check: for six elements, differences between mean shifts were 0.32 V off, where 0.25 was allowed and predicting no change gives 0.44. That supports a large change's direction, and not its size. The other quantities are unchecked. Measured with Dy alone, in other stacks: about −0.25 V from a 1 nm cap, of which an unknown share reached the interface (Van Elshocht et al., Journal of Vacuum Science and Technology B 27, 209, 2009). No measured shift was compared for Nb.", "limits": "There is no silicon channel, gate metal or fixed charge, and the layer was put at the interface by hand. The potentials have no explicit long-range electrostatics. PET-MAD's energies favour large dipoles more than r²SCAN's do, so it probably exaggerates differences between layers. The slab's free faces can set its gap. The melt's height is fixed by an assumed volume for each oxide, which the added thickness mostly repeats.", "note": "This is one small glass. Its step scatters from glass to glass by 0.6 to 1.2 V, depending on the layer, so only the mean of many is a prediction. A state's shares are as our DFT code divides it among the atoms, and another division would give other shares.", "caution": "Some of these results are doubtful; see the notes after them.", "zero_of_the_shifts": "The blank only adds HfO₂ to HfO₂, which should shift nothing, yet its vacuum step lies 0.26 ± 0.05 V from that of the stack with no layer, for an unknown cause. So the zero of these shifts is unsure by about that much, and those from the blank were mostly more negative than the measured ones.", "threshold_shift_of_all_cells_V": {"mean": -0.32, "standard_error": 0.066, "cells": 128, "mean_from_the_stack_with_no_layer": -0.056}, "r2SCAN": {"vacuum_step_hafnia_less_silica_eV": -1.566, "slab_gap_eV": 3.328, "highest_filled_state_shares": {"O": 0.94, "Si": 0.04, "Hf": 0.0, "Dy": 0.01, "Nb": 0.0}, "lowest_empty_state_shares": {"O": 0.32, "Si": 0.0, "Hf": 0.03, "Dy": 0.03, "Nb": 0.61}, "threshold_shift_V": -0.129, "largest_force_left_eV_per_angstrom": 0.118, "dopants": {"Dy": {"effective_coordination_number": 5.5, "oxygen_bond_angstrom": 2.287, "share_of_its_oxygens_on_Si": 0.35, "share_of_its_oxygens_on_Hf": 0.46}, "Nb": {"effective_coordination_number": 4.21, "oxygen_bond_angstrom": 1.896, "share_of_its_oxygens_on_Si": 0.0, "share_of_its_oxygens_on_Hf": 0.6}}, "Si_O_Si_bridges": 44, "oxygens_on_one_Si": 8, "O_O_bonds": 0}, "structure_from_the_learned_potentials": {"cell_angstrom": [10.5, 10.5, 29.0], "elements": "O O O O O Si Si O O O O O O O Si O O Si O O O Si Si Si Si O O Si O O O Si O Si O O O O O O O Si O O O Si O Si O O Si Si O O Si O Si O O Si Si O O O Si O Si O O Si O Si O O O O Hf Hf O Hf Hf O O O O O O O O Hf O O Hf Hf O Hf O Hf Hf O O O Hf O Hf Hf O Hf O Hf O O O O Hf O Hf Hf O Hf O Hf O Hf O O O O O O O O O O O O O O O Hf Hf Hf O O Dy O O Nb O O O O O O O O Dy Dy O Nb O Dy Dy O O Dy", "tags": "0001000011000001111000010111010011111001001001101011111011010011100111102112122122111112222121222111112112221121221212221112111222121122212121121111111111111111111111", "positions_angstrom": [[8.595, 2.858, 5.04], [7.49, 2.323, 7.35], [4.572, 2.184, 7.634], [4.896, 5.383, 12.039], [8.938, 7.068, 8.291], [7.246, 3.088, 5.941], [4.482, 1.883, 6.045], [7.182, 4.684, 6.223], [7.922, 3.883, 12.103], [4.445, 0.173, 9.247], [0.291, 10.341, 7.704], [3.583, 8.041, 5.588], [9.866, 8.601, 5.998], [5.073, 6.066, 6.152], [10.054, 2.414, 5.642], [10.302, 4.801, 11.418], [2.33, 5.775, 11.811], [4.354, 1.763, 9.166], [2.91, 2.031, 9.943], [5.875, 2.416, 5.361], [7.478, 7.368, 6.19], [3.532, 6.531, 6.192], [8.811, 2.454, 8.272], [5.992, 8.846, 10.978], [6.568, 6.095, 6.726], [8.811, 3.611, 9.434], [2.001, 9.43, 10.16], [3.012, 1.84, 11.584], [2.935, 6.519, 7.712], [3.457, 4.787, 9.72], [10.207, 0.818, 5.304], [3.209, 9.513, 6.176], [3.302, 3.349, 12.076], [0.624, 9.034, 11.017], [10.474, 9.815, 12.298], [1.964, 1.125, 12.571], [8.982, 1.128, 9.179], [2.65, 5.409, 5.378], [6.499, 6.269, 8.348], [5.588, 2.294, 10.132], [4.184, 0.282, 5.8], [2.167, 3.931, 5.919], [1.074, 5.832, 9.438], [8.343, 9.506, 7.817], [10.048, 2.59, 7.252], [7.68, 6.827, 9.321], [6.36, 1.862, 12.797], [9.527, 10.202, 8.714], [8.143, 5.866, 10.483], [0.786, 3.398, 5.216], [3.59, 4.766, 11.351], [2.536, 10.356, 13.516], [4.285, 0.856, 11.82], [4.469, 8.464, 10.294], [0.855, 5.953, 11.044], [2.064, 4.099, 7.554], [3.442, 9.415, 9.382], [3.784, 0.186, 14.459], [1.741, 9.798, 5.58], [8.766, 4.426, 10.878], [8.673, 8.107, 7.022], [3.147, 9.31, 7.778], [9.952, 9.289, 9.936], [5.843, 8.382, 12.521], [10.231, 9.781, 13.897], [3.262, 2.797, 5.514], [2.335, 5.307, 8.624], [7.088, 8.12, 10.062], [6.525, 10.391, 10.986], [5.816, 1.272, 11.407], [1.269, 9.974, 14.518], [0.245, 10.005, 6.114], [3.931, 2.776, 23.894], [2.625, 6.454, 19.852], [3.385, 7.436, 14.986], [1.489, 2.775, 23.954], [8.751, 1.052, 19.85], [2.639, 4.525, 23.528], [9.139, 8.024, 21.94], [1.13, 9.859, 18.746], [0.05, 6.274, 22.43], [9.18, 9.78, 23.89], [5.14, 6.315, 20.246], [4.909, 4.892, 18.03], [6.71, 9.558, 16.021], [5.129, 9.793, 20.301], [9.758, 8.361, 14.531], [9.179, 2.779, 23.892], [6.738, 2.777, 23.947], [2.638, 1.024, 23.527], [6.419, 1.027, 22.129], [7.796, 6.28, 19.948], [7.885, 4.526, 23.521], [3.903, 4.685, 19.812], [1.489, 9.773, 23.953], [0.052, 2.776, 22.424], [9.141, 1.033, 21.936], [0.95, 2.698, 18.452], [3.982, 0.907, 19.809], [5.232, 8.162, 18.371], [2.189, 4.158, 18.993], [2.594, 9.79, 20.222], [2.638, 8.023, 23.53], [5.256, 0.882, 18.165], [1.109, 6.05, 18.598], [5.3, 6.277, 22.42], [6.414, 4.527, 22.13], [7.885, 8.026, 23.522], [7.903, 0.895, 17.68], [9.687, 1.06, 16.424], [3.891, 1.027, 21.942], [10.079, 6.318, 16.343], [6.738, 6.277, 23.945], [3.932, 9.779, 23.899], [9.03, 7.984, 19.763], [3.89, 8.031, 21.943], [3.717, 8.196, 19.744], [7.888, 1.027, 23.519], [1.167, 1.026, 22.138], [0.054, 9.774, 22.423], [10.304, 6.129, 20.305], [8.876, 4.496, 19.856], [10.279, 2.844, 20.3], [5.301, 2.776, 22.421], [9.29, 0.439, 14.532], [5.897, 6.685, 16.368], [7.719, 2.8, 19.658], [1.165, 4.527, 22.142], [1.491, 6.274, 23.96], [3.934, 6.277, 23.896], [10.268, 9.72, 20.317], [6.739, 9.777, 23.948], [7.851, 7.886, 17.91], [0.146, 7.874, 18.537], [9.136, 4.532, 21.937], [3.887, 4.53, 21.94], [9.18, 6.276, 23.901], [7.797, 9.742, 19.723], [1.167, 8.021, 22.141], [6.526, 9.773, 18.06], [5.3, 9.777, 22.424], [6.325, 6.44, 18.482], [10.228, 1.042, 18.549], [6.416, 8.028, 22.131], [3.952, 7.385, 12.812], [4.453, 4.866, 14.792], [0.247, 9.839, 16.847], [8.924, 4.796, 16.381], [7.642, 4.85, 17.815], [2.324, 6.046, 16.943], [2.658, 9.021, 12.629], [6.076, 2.533, 15.452], [8.725, 2.967, 16.17], [2.323, 1.244, 18.707], [10.189, 4.475, 18.237], [4.717, 2.817, 20.201], [1.272, 8.056, 16.013], [6.505, 2.714, 17.552], [2.534, 8.594, 17.968], [4.123, 6.062, 16.065], [7.833, 5.411, 15.008], [5.833, 0.595, 14.6], [7.923, 7.747, 15.654], [0.495, 7.464, 11.404], [0.692, 2.345, 16.553], [6.388, 3.984, 13.607]]}, "structure_after_r2SCAN": {"cell_angstrom": [10.5, 10.5, 29.0], "elements": "O O O O O Si Si O O O O O O O Si O O Si O O O Si Si Si Si O O Si O O O Si O Si O O O O O O O Si O O O Si O Si O O Si Si O O Si O Si O O Si Si O O O Si O Si O O Si O Si O O O O Hf Hf O Hf Hf O O O O O O O O Hf O O Hf Hf O Hf O Hf Hf O O O Hf O Hf Hf O Hf O Hf O O O O Hf O Hf Hf O Hf O Hf O Hf O O O O O O O O O O O O O O O Hf Hf Hf O O Dy O O Nb O O O O O O O O Dy Dy O Nb O Dy Dy O O Dy", "tags": "0001000011000001111000010111010011111001001001101011111011010011100111102112122122111112222121222111112112221121221212221112111222121122212121121111111111111111111111", "positions_angstrom": [[8.595, 2.858, 5.04], [7.49, 2.323, 7.35], [4.572, 2.184, 7.634], [4.978, 5.462, 11.856], [8.938, 7.068, 8.291], [7.246, 3.088, 5.941], [4.482, 1.883, 6.045], [7.182, 4.684, 6.223], [7.99, 3.938, 12.079], [4.446, 0.16, 9.288], [0.291, 10.341, 7.704], [3.583, 8.041, 5.588], [9.866, 8.601, 5.998], [5.073, 6.066, 6.152], [10.054, 2.414, 5.642], [10.369, 4.812, 11.4], [2.378, 5.809, 11.772], [4.392, 1.748, 9.157], [2.984, 2.06, 9.965], [5.875, 2.416, 5.361], [7.478, 7.368, 6.19], [3.532, 6.531, 6.192], [8.811, 2.454, 8.272], [5.987, 8.798, 11.001], [6.568, 6.095, 6.726], [8.843, 3.624, 9.418], [1.999, 9.402, 10.102], [3.086, 1.909, 11.597], [2.935, 6.519, 7.712], [3.456, 4.765, 9.682], [10.207, 0.818, 5.304], [3.209, 9.513, 6.176], [3.419, 3.418, 12.079], [0.618, 9.037, 10.924], [10.473, 9.986, 12.067], [1.972, 1.21, 12.498], [8.991, 1.126, 9.191], [2.65, 5.409, 5.378], [6.499, 6.269, 8.348], [5.661, 2.258, 10.078], [4.184, 0.282, 5.8], [2.167, 3.931, 5.919], [1.098, 5.898, 9.436], [8.343, 9.506, 7.817], [10.048, 2.59, 7.252], [7.685, 6.827, 9.315], [6.501, 1.953, 12.697], [9.527, 10.202, 8.714], [8.215, 5.892, 10.469], [0.786, 3.398, 5.216], [3.64, 4.816, 11.292], [2.468, 10.424, 13.458], [4.38, 0.966, 11.932], [4.472, 8.442, 10.3], [0.887, 5.995, 11.041], [2.064, 4.099, 7.554], [3.456, 9.391, 9.373], [3.545, 0.359, 14.543], [1.741, 9.798, 5.58], [8.831, 4.45, 10.852], [8.673, 8.107, 7.022], [3.147, 9.31, 7.778], [9.941, 9.168, 9.836], [5.854, 8.308, 12.542], [10.1, 10.018, 13.636], [3.262, 2.797, 5.514], [2.335, 5.307, 8.624], [7.087, 8.107, 10.069], [6.514, 10.345, 11.027], [5.907, 1.287, 11.378], [1.119, 9.997, 14.301], [0.245, 10.005, 6.114], [3.739, 3.106, 23.568], [2.471, 6.762, 19.622], [3.146, 7.765, 14.926], [1.297, 3.105, 23.628], [8.577, 1.357, 19.521], [2.447, 4.855, 23.203], [8.947, 8.354, 21.614], [0.968, 10.201, 18.431], [-0.142, 6.604, 22.104], [8.988, 10.11, 23.564], [4.979, 6.62, 19.926], [4.641, 5.255, 17.692], [6.547, 9.866, 15.71], [4.942, 10.125, 19.986], [9.452, 8.672, 14.238], [8.987, 3.109, 23.566], [6.546, 3.107, 23.621], [2.446, 1.354, 23.202], [6.226, 1.357, 21.803], [7.621, 6.598, 19.615], [7.693, 4.856, 23.195], [3.726, 4.997, 19.514], [1.297, 10.103, 23.627], [-0.14, 3.106, 22.098], [8.949, 1.363, 21.61], [0.766, 3.036, 18.126], [3.811, 1.24, 19.464], [5.038, 8.485, 18.066], [1.984, 4.461, 18.794], [2.428, 10.138, 19.897], [2.446, 8.353, 23.204], [5.092, 1.18, 17.841], [0.965, 6.369, 18.396], [5.108, 6.607, 22.094], [6.222, 4.857, 21.804], [7.693, 8.356, 23.196], [7.733, 1.178, 17.39], [9.509, 1.381, 16.103], [3.699, 1.357, 21.616], [9.738, 6.627, 15.925], [6.546, 6.607, 23.62], [3.739, 10.109, 23.574], [8.84, 8.293, 19.41], [3.698, 8.361, 21.617], [3.537, 8.521, 19.442], [7.696, 1.357, 23.194], [0.975, 1.356, 21.812], [-0.138, 10.104, 22.097], [10.113, 6.461, 20.007], [8.688, 4.81, 19.531], [10.1, 3.183, 19.975], [5.109, 3.106, 22.095], [9.304, 0.798, 14.2], [5.674, 6.992, 16.074], [7.557, 3.109, 19.334], [0.973, 4.857, 21.817], [1.299, 6.604, 23.634], [3.742, 6.607, 23.57], [10.1, 10.032, 19.969], [6.547, 10.107, 23.622], [7.638, 8.198, 17.574], [-0.085, 8.138, 18.148], [8.944, 4.862, 21.611], [3.695, 4.86, 21.614], [8.988, 6.606, 23.575], [7.624, 10.04, 19.41], [0.974, 8.351, 21.815], [6.365, 10.06, 17.733], [5.108, 10.107, 22.098], [6.137, 6.761, 18.156], [10.062, 1.387, 18.234], [6.224, 8.358, 21.805], [3.91, 7.382, 12.838], [4.199, 5.359, 14.411], [0.073, 10.171, 16.563], [8.707, 5.062, 16.062], [7.426, 5.15, 17.502], [2.025, 6.246, 16.671], [2.771, 9.139, 12.557], [5.762, 2.855, 15.19], [8.424, 3.212, 15.89], [2.147, 1.574, 18.354], [9.994, 4.826, 17.906], [4.559, 3.14, 19.872], [0.959, 8.259, 15.807], [6.351, 2.991, 17.239], [2.302, 8.8, 17.732], [3.878, 6.328, 15.878], [7.559, 5.627, 14.71], [5.552, 0.878, 14.419], [7.633, 7.983, 15.252], [0.529, 7.5, 11.457], [0.462, 2.726, 16.224], [6.302, 4.16, 13.366]]}, "notes_on_the_results": {"known_limit": "Where our DFT code holds a lanthanide's 4f shell in the core, it uses pslibrary's PAW files with an added f projector. That projector was set by agreement with VASP, so a repeat in VASP isn't wholly independent. "}, "run_times": ["melt and quench of 2 cells with the learned potential PET-MAD, 64 runs (166 atoms): 2,020 to 5,031 s each on 4 vCPUs (AMD EPYC, Intel Xeon).", "r²SCAN relaxation in our DFT code, 128 runs (166 atoms): 117 to 952 s each on 16 vCPUs (AMD EPYC, Intel Xeon).", "HSE06 single point in our DFT code, 4 runs (166 atoms): 514 to 1,185 s each on 16 vCPUs (AMD EPYC, Intel Xeon)."]}